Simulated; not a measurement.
{"material": "P6₃/mmc MnSb(10-10) on P6₃/mmc Zr₃Al₃C₅(0001)", "family": "joints between two conductors", "design": {"substrate": "Zr3Al3C5", "film": "MnSb", "fit": 1}, "method": "One abrupt interface between two stoichiometric slabs in vacuum, at 0 K, with the film strained to the substrate. Indices are on the axes of each space group's standard setting. Each crystal was relaxed beforehand in r²SCAN+rVV10 in VASP. The learned potential PET-MAD ranked its faces and endings, and with D3 chose the arrangement, and but for magnetic metals and some other magnets set the film's thinning and inner displacements and each slab's far face, which DFT holds as they are. r²SCAN+rVV10 in our DFT code (PAW, 480 eV, dipole correction) relaxed up to 6 Å on each side of the interface, and the same atoms of each slab alone, for up to three pairs of endings. The values are those of the pair with the highest work of separation less the cost of its two cuts, which is the potential's less what the bare slabs gain in DFT.", "check_against_measurements": {"summary": "The works were compared with published values for 30 pairs. The 6 pairs of solid elements, whose values rest on estimated surface energies, were 0.27 J/m² off (root mean square), but the 24 of a metal on a carbide, nitride or boride, mostly measured as liquid drops and then raised by 28% (the median by which the solid metals' calculated surface energies exceed their liquids' measured surface tensions), were 1.3 J/m² too high on average, and their differences hardly beat predicting none (1.15 against 1.26 J/m²). The work functions of 41 faces, nearly all of elements, were 0.31 eV off, and 0.11 eV too low on average. Works between other compounds, and the distance, are unchecked. About a fifth of the library was added after this comparison: most of its magnets, ordered alloys and semimetals, every crystal of over 24 atoms, and those with Pr, Nd or a noble gas.", "properties": {"work of separation": {"bar": "missed, with an error in a change of 1.18 J/m², against a bar of 0.45 and 1.44 for predicting no change", "least_change_taken_as_resolved": "1.45 J/m²"}, "contact potential": {"bar": "missed, with an error in a change of 0.41 eV, against a bar of 0.30 and 0.82 for predicting no change", "least_change_taken_as_resolved": "0.45 eV"}}}, "warnings": ["r²SCAN often makes a magnetic metal's moments too large, as it may MnSb's.", "Nothing tests how far the two crystals would react in time, or whether this interface could be grown. Other faces, endings or oxygen contents can give very different values."], "caution": "Some of these results are doubtful; see the notes after them.", "substrate": {"formula": "Zr3Al3C5", "space_group": "P6_3/mmc", "lattice_lengths_A": [3.344, 3.344, 27.586], "face": "(0001)", "cells_in_the_ending": 1, "outer_planes_before_relaxing": "Al, C at 0.7 Å, Zr at 2.3 Å", "on_the_relaxed_bare_face": "each element's outermost atom lies at a depth of 0.0 Å for Al, 0.5 Å for C and 2.2 Å for Zr", "bare_work_function_eV": 2.78}, "film": {"formula": "MnSb", "space_group": "P6_3/mmc", "lattice_lengths_A": [4.125, 4.125, 5.763], "face": "(10-10)", "cells_in_the_ending": 1, "outer_planes_before_relaxing": "Sb, Mn₂ at 1.2 Å, Sb at 2.4 Å", "on_the_relaxed_bare_face": "each element's outermost atom lies at a depth of 0.0 Å for Sb and 1.2 Å for Mn", "note": "The lattice lengths are the unstrained crystal's, and the bare levels the strained film's.", "bare_work_function_eV": 4.67}, "fit": "4 cells of MnSb(10-10) on 10 of Zr₃Al₃C₅(0001), with [0001] along [1-100], in 96.9 Å² and 174 atoms; the film is strained by +1.4% and +0.5% in the plane and −1.0% along its normal", "values": {"work_of_separation_J_per_m2": 1.61, "shortest_distance_across_A": 2.71, "contact_potential_eV": 1.89}, "standard_errors": {}, "definitions": {"work_of_separation_J_per_m2": "The energy to part the interface into two relaxed slabs, with the film still strained.", "shortest_distance_across_A": "The shortest distance between an atom of the substrate and one of the film.", "contact_potential_eV": "The film's work function less the substrate's, on the bare faces that join."}, "search": ["the learned potential PET-MAD, with D3's dispersion, relaxed 32 placings of 2 pairs of endings, and has a work of separation of 1.76 J/m² for this one", "Zr₃Al₃C₅ ends, before relaxing and in one cell of its face, in Al, C at 0.7 Å, Zr at 2.3 Å", "MnSb ends, before relaxing and in one cell of its face, in Sb, Mn₂ at 1.2 Å, Sb at 2.4 Å", "the potential has no spin, and was given V in place of Mn", "in the search, magnetic MnSb kept its bulk's structure throughout"], "other_endings": ["in the same DFT with Zr₃Al₃C₅ ending in AlC, Al at 2.0 Å, C at 2.7 Å, which ranks 1.00 J/m² behind: contact potential +0.20 eV and work of separation 0.63 J/m², with a bare work function of 4.47 eV for Zr₃Al₃C₅ and Sb–C nearest across (its joined cell's furthest atom, of Sb, moved 0.31 Å)"], "bonding": "shortest distance across 2.71 Å (Sb–Al, the film's atom first); contacts within 1.17 times their covalent radii and 0.7 Å of both atoms' shortest: Sb–Al 8.3 per nm² at 2.71–2.94 Å, Mn–Al 1.0 per nm² at 3.03 Å", "magnetism": ["bulk MnSb is ferromagnetic, with 3.8 µB on Mn and 3.7 µB for each formula unit, which came lowest from 6 collinear starts in VASP's r²SCAN before it was relaxed, by 80 meV for each magnetic atom; longer and non-collinear orders weren't tried, and the real crystal's may differ", "in our DFT code's spheres, which differ from VASP's, its magnetic atoms nearest the interface have 3.7 to 4.0 µB on Mn, against 4.0 µB on Mn at the bare face; inside the slab they have 3.8 µB on Mn", "with spins started as in the bulk, the joined cell has 119.9 µB, and its parts 120.3"], "moments_of_the_structures_atoms_bohr_magnetons": [0.0, 0.0, 0.0, 0.0, 0.0, 0.0, 0.0, 0.0, -0.01, -0.02, 0.0, 0.0, 0.0, -0.0, 0.0, -0.0, 0.0, -0.0, 0.0, 0.0, -0.0, -0.03, 0.0, 0.0, -0.0, 0.0, 0.0, 0.0, 0.0, -0.0, -0.0, 0.0, -0.0, 0.0, 0.0, 0.0, 0.0, -0.0, 0.0, -0.0, -0.0, 0.0, -0.01, -0.0, 0.0, 0.0, -0.0, 0.0, 0.0, 0.0, 0.0, 0.0, -0.0, 0.0, -0.03, 0.0, 0.0, 0.0, 0.0, -0.0, 0.0, -0.0, -0.0, 0.0, -0.03, 0.01, 0.0, 0.0, 0.0, 0.0, 0.0, 0.0, 0.0, -0.0, -0.01, 0.0, -0.0, 0.0, 0.0, 0.0, 0.0, -0.0, 0.0, -0.0, -0.01, 0.0, -0.03, 0.01, 0.0, 0.0, 0.0, 0.0, 0.0, 0.0, 0.0, 0.0, -0.01, -0.02, 0.0, 0.0, 0.0, -0.0, 0.0, -0.0, 0.0, -0.0, -0.0, 0.0, -0.01, -0.0, -0.24, 4.03, 4.03, -0.16, -0.17, 3.84, 3.83, -0.16, -0.16, 3.8, 3.84, -0.16, -0.17, 3.83, 3.86, -0.08, -0.24, 4.03, 4.03, -0.16, -0.17, 3.84, 3.84, -0.16, -0.16, 3.8, 3.85, -0.17, -0.17, 3.72, 3.93, -0.08, -0.24, 4.03, 4.03, -0.16, -0.17, 3.83, 3.84, -0.17, -0.16, 3.86, 3.84, -0.16, -0.17, 3.82, 3.86, -0.08, -0.24, 4.03, 4.03, -0.16, -0.17, 3.83, 3.84, -0.17, -0.16, 3.86, 3.84, -0.17, -0.16, 4.0, 3.8, -0.08], "structure": {"cell_A": [[0.0, 5.792, 0.0], [-16.721, 0.0, 0.0], [0.0, 0.0, 40.32]], "symbols": "Al C Al C Zr C Zr C Zr C Al Al C Al C Zr C Zr C Zr C Al Al C Al C Zr C Zr C Zr C Al Al C Al C Zr C Zr C Zr C Al Al C Al C Zr C Zr C Zr C Al Al C Al C Zr C Zr C Zr C Al Al C Al C Zr C Zr C Zr C Al Al C Al C Zr C Zr C Zr C Al Al C Al C Zr C Zr C Zr C Al Al C Al C Zr C Zr C Zr C Al Sb Mn Mn Sb Sb Mn Mn Sb Sb Mn Mn Sb Sb Mn Mn Sb Sb Mn Mn Sb Sb Mn Mn Sb Sb Mn Mn Sb Sb Mn Mn Sb Sb Mn Mn Sb Sb Mn Mn Sb Sb Mn Mn Sb Sb Mn Mn Sb Sb Mn Mn Sb Sb Mn Mn Sb Sb Mn Mn Sb Sb Mn Mn Sb", "substrate_atoms": 110, "positions_from_the_learned_potential_A": [[-13.38, 5.79, 6.59], [-11.71, 0.96, 6.79], [-11.7, 0.97, 8.75], [-13.38, 0.0, 9.64], [-13.38, 1.93, 11.06], [-11.7, 0.97, 12.31], [-13.38, 0.0, 13.72], [-13.38, 1.93, 15.1], [-11.71, 0.97, 16.37], [-13.37, 0.01, 17.93], [-13.39, 1.93, 18.6], [-15.05, 2.89, 6.59], [-13.38, 3.86, 6.79], [-13.38, 3.86, 8.75], [-15.05, 2.9, 9.64], [-15.05, 4.83, 11.06], [-13.38, 3.86, 12.31], [-15.05, 2.9, 13.72], [-15.05, 4.83, 15.1], [-13.38, 3.87, 16.4], [-15.05, 2.92, 17.85], [-15.05, 4.87, 18.8], [-10.04, 5.79, 6.59], [-8.36, 0.96, 6.79], [-8.36, 0.97, 8.75], [-10.03, 0.0, 9.64], [-10.03, 1.93, 11.06], [-8.36, 0.97, 12.31], [-10.03, 5.79, 13.72], [-10.03, 1.93, 15.08], [-8.36, 0.98, 16.38], [-10.03, 0.0, 17.94], [-10.07, 1.91, 18.68], [-11.71, 2.89, 6.59], [-10.04, 3.86, 6.79], [-10.03, 3.86, 8.75], [-11.7, 2.9, 9.64], [-11.7, 4.83, 11.06], [-10.03, 3.86, 12.31], [-11.71, 2.9, 13.71], [-11.71, 4.83, 15.09], [-10.04, 3.84, 16.38], [-11.68, 2.9, 17.83], [-11.7, 4.85, 18.69], [-6.69, 5.79, 6.59], [-5.02, 0.96, 6.79], [-5.01, 0.97, 8.75], [-6.69, 0.0, 9.64], [-6.69, 1.93, 11.06], [-5.02, 0.97, 12.31], [-6.69, 5.79, 13.72], [-6.69, 1.92, 15.08], [-5.02, 0.98, 16.38], [-6.69, 5.78, 17.93], [-6.69, 1.88, 18.76], [-8.36, 2.89, 6.59], [-6.69, 3.86, 6.79], [-6.69, 3.86, 8.75], [-8.36, 2.9, 9.64], [-8.36, 4.83, 11.06], [-6.69, 3.86, 12.31], [-8.36, 2.89, 13.71], [-8.36, 4.83, 15.09], [-6.69, 3.83, 16.39], [-8.35, 2.87, 17.81], [-8.36, 4.84, 18.6], [-3.35, 5.79, 6.59], [-1.68, 0.96, 6.79], [-1.67, 0.97, 8.75], [-3.34, 0.0, 9.64], [-3.34, 1.93, 11.06], [-1.67, 0.97, 12.31], [-3.35, 5.79, 13.72], [-3.35, 1.92, 15.09], [-1.67, 0.97, 16.37], [-3.35, 0.0, 17.94], [-3.31, 1.91, 18.67], [-5.02, 2.89, 6.59], [-3.35, 3.86, 6.79], [-3.34, 3.86, 8.75], [-5.02, 2.9, 9.64], [-5.02, 4.83, 11.06], [-3.34, 3.86, 12.31], [-5.02, 2.9, 13.71], [-5.02, 4.83, 15.09], [-3.34, 3.84, 16.38], [-5.03, 2.87, 17.8], [-5.02, 4.84, 18.6], [-0.0, 5.79, 6.59], [-15.05, 0.96, 6.79], [-15.05, 0.97, 8.75], [-16.72, 0.0, 9.64], [-0.0, 1.93, 11.06], [-15.05, 0.97, 12.31], [-0.0, 0.0, 13.72], [-0.0, 1.93, 15.1], [-15.05, 0.96, 16.38], [-0.01, 0.01, 17.93], [-16.71, 1.93, 18.6], [-1.68, 2.89, 6.59], [-0.0, 3.86, 6.79], [-16.72, 3.86, 8.75], [-1.67, 2.9, 9.64], [-1.67, 4.83, 11.06], [-0.0, 3.86, 12.31], [-1.67, 2.9, 13.72], [-1.67, 4.83, 15.09], [-16.72, 3.87, 16.4], [-1.7, 2.9, 17.83], [-1.68, 4.85, 18.69], [-10.85, 0.48, 33.73], [-12.94, 4.83, 32.55], [-12.94, 1.93, 32.55], [-15.03, 3.38, 31.38], [-12.94, 0.48, 30.2], [-15.03, 4.83, 29.02], [-15.03, 1.93, 29.02], [-12.94, 3.38, 27.84], [-10.85, 0.48, 26.66], [-12.94, 4.83, 25.48], [-12.94, 1.93, 25.48], [-15.03, 3.38, 24.3], [-12.94, 0.48, 23.13], [-10.85, 4.83, 21.95], [-10.85, 1.93, 21.95], [-12.94, 3.38, 20.77], [-15.03, 0.48, 33.73], [-0.4, 4.83, 32.55], [-0.4, 1.93, 32.55], [-2.49, 3.38, 31.38], [-0.4, 0.48, 30.2], [-2.49, 4.83, 29.02], [-2.49, 1.93, 29.02], [-0.4, 3.38, 27.84], [-15.03, 0.48, 26.66], [-0.4, 4.83, 25.48], [-0.4, 1.93, 25.48], [-2.49, 3.38, 24.3], [-0.4, 0.48, 23.13], [-15.03, 4.83, 21.95], [-15.03, 1.93, 21.95], [-0.4, 3.38, 20.77], [-2.49, 0.48, 33.73], [-4.58, 4.83, 32.55], [-4.58, 1.93, 32.55], [-6.67, 3.38, 31.38], [-4.58, 0.48, 30.2], [-6.67, 4.83, 29.02], [-6.67, 1.93, 29.02], [-4.58, 3.38, 27.84], [-2.49, 0.48, 26.66], [-4.58, 4.83, 25.48], [-4.58, 1.93, 25.48], [-6.67, 3.38, 24.3], [-4.58, 0.48, 23.13], [-2.49, 4.83, 21.95], [-2.49, 1.93, 21.95], [-4.58, 3.38, 20.77], [-6.67, 0.48, 33.73], [-8.76, 4.83, 32.55], [-8.76, 1.93, 32.55], [-10.85, 3.38, 31.38], [-8.76, 0.48, 30.2], [-10.85, 4.83, 29.02], [-10.85, 1.93, 29.02], [-8.76, 3.38, 27.84], [-6.67, 0.48, 26.66], [-8.76, 4.83, 25.48], [-8.76, 1.93, 25.48], [-10.85, 3.38, 24.3], [-8.76, 0.48, 23.13], [-6.67, 4.83, 21.95], [-6.67, 1.93, 21.95], [-8.76, 3.38, 20.77]], "relaxed_positions_A": [[-13.38, 5.79, 6.59], [-11.71, 0.96, 6.79], [-11.7, 0.97, 8.75], [-13.38, 0.0, 9.64], [-13.38, 1.93, 11.06], [-11.7, 0.97, 12.31], [-13.38, 0.0, 13.71], [-13.38, 1.94, 15.1], [-11.71, 0.98, 16.37], [-13.38, 0.02, 17.93], [-13.37, 1.96, 18.62], [-15.05, 2.89, 6.59], [-13.38, 3.86, 6.79], [-13.38, 3.86, 8.75], [-15.05, 2.9, 9.64], [-15.05, 4.83, 11.06], [-13.38, 3.86, 12.31], [-15.05, 2.9, 13.71], [-15.05, 4.84, 15.1], [-13.38, 3.87, 16.38], [-15.05, 2.92, 17.88], [-15.05, 4.86, 18.77], [-10.04, 5.79, 6.59], [-8.36, 0.96, 6.79], [-8.36, 0.97, 8.75], [-10.03, 0.0, 9.64], [-10.03, 1.93, 11.06], [-8.36, 0.97, 12.31], [-10.03, 5.79, 13.71], [-10.03, 1.92, 15.08], [-8.36, 0.97, 16.37], [-10.04, -0.0, 17.95], [-10.03, 1.94, 18.64], [-11.71, 2.89, 6.59], [-10.04, 3.86, 6.79], [-10.03, 3.86, 8.75], [-11.7, 2.9, 9.64], [-11.7, 4.83, 11.06], [-10.03, 3.86, 12.31], [-11.71, 2.9, 13.71], [-11.71, 4.83, 15.09], [-10.03, 3.85, 16.36], [-11.67, 2.9, 17.84], [-11.72, 4.82, 18.67], [-6.69, 5.79, 6.59], [-5.02, 0.96, 6.79], [-5.01, 0.97, 8.75], [-6.69, 0.0, 9.64], [-6.69, 1.93, 11.06], [-5.02, 0.97, 12.31], [-6.69, 5.79, 13.71], [-6.69, 1.91, 15.08], [-5.02, 0.97, 16.37], [-6.69, 5.76, 17.96], [-6.69, 1.89, 18.72], [-8.36, 2.89, 6.59], [-6.69, 3.86, 6.79], [-6.69, 3.86, 8.75], [-8.36, 2.9, 9.64], [-8.36, 4.83, 11.06], [-6.69, 3.86, 12.31], [-8.36, 2.89, 13.7], [-8.36, 4.82, 15.08], [-6.69, 3.83, 16.37], [-8.34, 2.86, 17.79], [-8.37, 4.79, 18.62], [-3.35, 5.79, 6.59], [-1.68, 0.96, 6.79], [-1.67, 0.97, 8.75], [-3.34, 0.0, 9.64], [-3.34, 1.93, 11.06], [-1.67, 0.97, 12.31], [-3.35, 5.79, 13.71], [-3.35, 1.92, 15.08], [-1.67, 0.98, 16.37], [-3.34, 0.0, 17.95], [-3.35, 1.94, 18.64], [-5.02, 2.89, 6.59], [-3.35, 3.86, 6.79], [-3.34, 3.86, 8.75], [-5.02, 2.9, 9.64], [-5.02, 4.83, 11.06], [-3.34, 3.86, 12.31], [-5.02, 2.89, 13.7], [-5.02, 4.82, 15.08], [-3.34, 3.85, 16.36], [-5.03, 2.86, 17.79], [-5.0, 4.79, 18.62], [-0.0, 5.79, 6.59], [-15.05, 0.96, 6.79], [-15.05, 0.97, 8.75], [-16.72, 0.0, 9.64], [0.0, 1.93, 11.06], [-15.05, 0.97, 12.31], [0.0, 0.0, 13.71], [-0.0, 1.94, 15.1], [-15.05, 0.98, 16.38], [-0.0, 0.02, 17.94], [-16.73, 1.96, 18.62], [-1.68, 2.89, 6.59], [-0.0, 3.86, 6.79], [-16.72, 3.86, 8.75], [-1.67, 2.9, 9.64], [-1.67, 4.83, 11.06], [0.0, 3.86, 12.31], [-1.67, 2.9, 13.71], [-1.67, 4.83, 15.09], [-16.72, 3.88, 16.38], [-1.7, 2.9, 17.84], [-1.66, 4.83, 18.68], [-10.85, 0.45, 33.67], [-12.94, 4.8, 32.49], [-12.94, 1.9, 32.49], [-15.03, 3.35, 31.31], [-12.94, 0.45, 30.13], [-15.03, 4.8, 28.95], [-15.03, 1.9, 28.95], [-12.94, 3.35, 27.77], [-10.85, 0.45, 26.6], [-12.93, 4.81, 25.44], [-12.95, 1.9, 25.4], [-15.03, 3.42, 24.31], [-12.96, 0.42, 23.03], [-10.88, 4.81, 21.97], [-10.87, 1.9, 21.96], [-12.94, 3.38, 20.9], [-15.03, 0.45, 33.67], [-0.4, 4.8, 32.49], [-0.4, 1.9, 32.49], [-2.49, 3.35, 31.31], [-0.4, 0.45, 30.13], [-2.49, 4.8, 28.95], [-2.49, 1.9, 28.95], [-0.4, 3.35, 27.77], [-15.03, 0.45, 26.6], [-0.4, 4.81, 25.44], [-0.39, 1.9, 25.4], [-2.49, 3.35, 24.33], [-0.37, 0.42, 23.03], [-15.03, 4.78, 21.84], [-15.03, 1.89, 22.01], [-0.4, 3.37, 20.91], [-2.49, 0.45, 33.67], [-4.58, 4.8, 32.49], [-4.58, 1.9, 32.49], [-6.67, 3.35, 31.31], [-4.58, 0.45, 30.13], [-6.67, 4.8, 28.95], [-6.67, 1.9, 28.95], [-4.58, 3.35, 27.77], [-2.49, 0.45, 26.6], [-4.6, 4.8, 25.39], [-4.58, 1.88, 25.41], [-6.67, 3.28, 24.25], [-4.59, 0.46, 22.99], [-2.46, 4.81, 21.96], [-2.47, 1.89, 21.97], [-4.5, 3.34, 20.86], [-6.67, 0.45, 33.67], [-8.76, 4.8, 32.49], [-8.76, 1.9, 32.49], [-10.85, 3.35, 31.31], [-8.76, 0.45, 30.13], [-10.85, 4.8, 28.95], [-10.85, 1.9, 28.95], [-8.76, 3.35, 27.77], [-6.67, 0.45, 26.6], [-8.74, 4.8, 25.39], [-8.76, 1.88, 25.42], [-10.85, 3.35, 24.33], [-8.75, 0.46, 22.99], [-6.67, 4.8, 21.93], [-6.67, 1.93, 21.75], [-8.83, 3.34, 20.86]], "largest_force_eV_per_A": 0.049}, "notes_on_the_results": {"warnings": ["Zr₃Al₃C₅ has few states at its Fermi level, which its faces, strain or doping can therefore move, and it's calculated without spin–orbit coupling."]}, "run_times": ["structure search with the learned potential PET-MAD and D3 (174 atoms): 332 s on 16 vCPUs (AMD EPYC).", "r²SCAN+rVV10 relaxation of a slab in our DFT code, 2 runs (174 atoms): 1,567 to 2,351 s each on 60 vCPUs (Intel Xeon).", "r²SCAN+rVV10 single point of a slab in our DFT code, 2 runs (174 atoms): 572 to 703 s each on 60 vCPUs (Intel Xeon).", "r²SCAN+rVV10 relaxation of a slab in our DFT code, 3 runs (64 to 110 atoms): 79 to 444 s each on 16 vCPUs (AMD EPYC, Intel Xeon).", "r²SCAN+rVV10 single point of a slab in our DFT code, 3 runs (64 to 110 atoms): 95 to 254 s each on 16 vCPUs (AMD EPYC, Intel Xeon).", "r²SCAN+rVV10 relaxation of a slab in our DFT code, with no result as it stopped with an error, 4 runs: 511 to 1,865 s each on 16 vCPUs (Intel Xeon)."]}